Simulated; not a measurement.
{"formula": "Gd3GaO6", "space_group": "Cmc2_1", "property": "core-level binding energy in X-ray photoemission", "of": {"line": "Ga 2p3/2"}, "method": {"name": "HSE06 without the valence electrons' spin–orbit coupling, with a core electron taken out of one atom in a supercell of 40 atoms, and the valence electrons relaxed (ΔSCF)", "program": "dft", "known_error": "In our tests without moments, this calculation in HSE06 put 15 measured lines of elements past Ti too low by 0.4 to 2.8 eV, so only differences between one element's crystals should be set against measurements."}, "notes": ["The spins were started in the crystal's antiferromagnetic order.", "The hole leaves the supercell charged. The DFT code adds 0.56 eV for its periodic images, with the electrons' permittivity of 4.5 to 4.6 that it gives in PBEsol.", "Counted from the valence band's top, an energy tells as much of that top as of the atom's charge, and a spectrum that is counted from the Fermi level would lie higher.", "The energies are the calculation's own, with no measured line to set their scale. In the supercell, the DFT code's search for a lower state of the electrons was off. Satellites, vibrations and surfaces are left out.", "The remaining notes are on the crystal's structure and ground state.", "The gap in r²SCAN is typically 20 to 30% too narrow, by our tests.", "r²SCAN can choose the wrong magnetic order, or give one to a crystal that really has none."], "caution": "The crystal's structure or ground state is in some doubt; see the notes after the results.", "values": {"binding_energy_from_the_valence_band_top_eV": 1111.77, "counted_from": "the valence band's top"}, "structure": {"cell": {"a": 8.985, "b": 11.263, "c": 5.477}, "sites": [["Gd", "4a", 0, 0.1032, 0], ["Gd", "8b", 0.193, 0.3944, 0.0452], ["Ga", "4a", 0, 0.3074, 0.5777], ["O", "4a", 0, 0.2845, 0.2456], ["O", "4a", 0, 0.4595, 0.7143], ["O", "8b", 0.1562, 0.2375, 0.7508], ["O", "8b", 0.16, 0.0152, 0.2741]], "relaxed_in": "r²SCAN", "starting_structure": "a measured one from the Crystallography Open Database"}, "ground_state": {"method": "r²SCAN", "program": "dft", "energy_above_hull_meV_per_atom": 0, "magnetic_order": "antiferromagnetic", "kind_of_order_is_decided_in_this_method": false}, "notes_on_the_results": {"notes": ["The same calculation in plain r²SCAN gives 1117.96 eV. Part of that difference is the core's own, and alike in all of the element's crystals.", "The remaining notes are on the crystal's structure and ground state.", "The magnetic order is undecided, since the lowest states are too close to rank with confidence."]}, "run_times": {"this_property": ["HSE06 single point (20 atoms, 16 k-points, spin-polarised): 49 s on 16 vCPUs (AMD EPYC).", "PBEsol DFPT permittivity and Born charges with their ground state (20 atoms, 48 k-points, further k-points of its own for the field's response, spin-polarised): 65 s on 16 vCPUs (AMD EPYC).", "pydefect, image-charge correction: 2 s on 4 vCPUs (AMD EPYC).", "HSE06 ΔSCF core-level binding energy from a ground state and a core-hole run (40 atoms, 2×2×2 k-mesh, spin-polarised): 19 min on 16 vCPUs (AMD EPYC).", "r²SCAN single point (20 atoms, 16 k-points, spin-polarised): 25 s on 4 vCPUs (AMD EPYC).", "r²SCAN ΔSCF core-level binding energy from a ground state and a core-hole run (40 atoms, 2×2×2 k-mesh, spin-polarised): 58 s on 16 vCPUs (AMD EPYC).", "Together these used 5.9 vCPU-hours."]}}